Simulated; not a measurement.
{"formula": "Nb4InC2S", "space_group": "P-6m2", "property": "electric field gradients and quadrupole couplings", "method": {"name": "r²SCAN", "program": "dft", "known_error": "In our tests on 74 crystals, 83 quadrupole couplings of various elements lay typically 10% from the measured ones, and within 25% four times in five, though small ones can be far off."}, "notes": ["The gradients are for atoms at rest. Vzz is the tensor's principal value of largest size. A coupling is the size of eQVzz/h, for the isotope's tabulated quadrupole moment Q (Stone, IAEA, INDC(NDS)-0833, 2021). A site's number counts its element's sites in the structure's order.", "Spin–orbit coupling is left out, which can move the gradients at and beside In. In our tests it moved some heavy elements' by next to nothing, and Bi's in Bi₂Se₃ by over half.", "At Nb1, Nb2, C and S, a coarser mesh of k-points may change the gradient by up to a quarter, or by 0.04 × 10²¹ V/m² where it is small."], "values": {"sites": {"Nb1": {"Vzz_1e21_V_per_m2": 0.87, "asymmetry": 0.0, "isotope": "93Nb", "quadrupole_coupling_size_MHz": 6.76, "highest_NQR_line_MHz": 1.13}, "Nb2": {"Vzz_1e21_V_per_m2": 3.02, "asymmetry": 0.0, "isotope": "93Nb", "quadrupole_coupling_size_MHz": 23.4, "highest_NQR_line_MHz": 3.9}, "In": {"Vzz_1e21_V_per_m2": -22.3, "asymmetry": 0.0, "Vzz_axis": "along c", "isotope": "115In", "quadrupole_coupling_size_MHz": 416, "highest_NQR_line_MHz": 69.3}, "C": {"Vzz_1e21_V_per_m2": 0.35, "asymmetry": 0.0}, "S": {"Vzz_1e21_V_per_m2": 3.56, "asymmetry": 0.0, "isotope": "33S", "quadrupole_coupling_size_MHz": 5.97, "highest_NQR_line_MHz": 2.98}}}, "structure": {"cell": {"a": 3.248, "c": 12.966}, "sites": [["Nb", "2g", 0, 0, 0.3624], ["Nb", "2h", "1/3", "2/3", 0.1855], ["In", "1a", 0, 0, 0], ["C", "2i", "2/3", "1/3", 0.2709], ["S", "1d", "1/3", "2/3", 0.5]], "relaxed_in": "r²SCAN", "starting_structure": "a calculated one from the Open Quantum Materials Database"}, "ground_state": {"method": "r²SCAN", "program": "dft", "energy_above_hull_meV_per_atom": 3, "magnetic_order": "none"}, "notes_on_the_results": {"notes": ["By Löwdin's projections, In's p orbital along the axis of Vzz holds 0.98 electrons, and the two across it 0.63 each on average. These counts move charge from anions to cations, so they compare only between sites with like neighbours, and to about 0.03 electron. In our tests such counts followed large changes of a gradient, but not always those of about 10%."]}, "run_times": {"this_property": ["r²SCAN single point with electric field gradients (8 atoms, 4,375 k-points): 18 s on 16 vCPUs (AMD EPYC).", "r²SCAN single point with electric field gradients (8 atoms, 2,000 k-points): 24 s on 4 vCPUs (AMD EPYC).", "r²SCAN single point (8 atoms, 900 k-points): 21 s on 4 vCPUs (AMD EPYC).", "Together these used 7.8 vCPU-minutes."]}}